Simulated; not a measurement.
{"material": "amorphous Ge₂₉Sb₁₉Se₂₉Te₂₃", "nominal_atomic_percent": {"Ge": 29.0, "Sb": 19.0, "Se": 29.0, "Te": 23.0}, "how_its_cells_were_made": "A learned potential (a NEP) cooled 6 melts of about 100 atoms (starting temperature 1200 K) at 0.7 to 2.1 K/ps, under 0.3 GPa, and another, PET-MAD, annealed them. VASP, in r²SCAN+rVV10 without spin, then relaxed each glass's atoms and volume at 0 K. The melts were cooled under a load, which was chosen to bring six trial glasses near their measured densities. So fast a quench leaves more disorder than a real glass has, and the composition may really crystallise or unmix.", "cell": "Number 1 of 6. One cell's values scatter about the glass's.", "atoms_in_the_cell": {"Ge": 28, "Sb": 18, "Se": 28, "Te": 22}, "structure": {"method": "A learned potential's quench, last relaxed in r²SCAN+rVV10 by our DFT code.", "cubic_cell_side_angstrom": 14.189, "positions_angstrom": {"Ge": [[9.89, 14.02, 13.37], [7.42, 12.6, 0.97], [5.11, 10.45, 13.38], [12.08, 2.75, 11.36], [2.18, 8.02, 0.98], [10.22, 10.14, 8.35], [0.4, 6.28, 4.13], [5.59, 3.6, 10.45], [1.72, 0.33, 2.36], [12.71, 12.44, 8.27], [4.3, 5.72, 6.41], [6.91, 13.43, 4.41], [0.94, 11.19, 13.54], [12.62, 13.77, 6.07], [2.15, 9.94, 11.73], [12.67, 7.02, 1.0], [1.7, 10.08, 3.37], [6.37, 1.54, 3.59], [11.65, 1.45, 2.57], [5.48, 7.39, 10.41], [10.41, 6.45, 3.85], [7.22, 7.16, 6.1], [5.24, 3.39, 6.91], [13.79, 5.73, 10.3], [7.96, 12.79, 11.57], [6.61, 1.78, 13.85], [9.32, 13.12, 4.97], [9.08, 6.55, 1.64]], "Sb": [[11.3, 5.72, 9.16], [7.75, 3.86, 3.95], [3.13, 3.45, 3.46], [13.03, 5.77, 6.69], [12.86, 9.57, 11.28], [13.92, 13.19, 12.08], [12.9, 11.66, 4.37], [5.88, 5.6, 14.14], [14.11, 3.24, 7.78], [4.09, 9.21, 5.59], [13.29, 3.62, 3.12], [6.86, 10.71, 7.76], [8.83, 10.34, 0.44], [7.38, 0.45, 8.31], [2.31, 0.34, 12.83], [0.84, 9.68, 9.27], [8.27, 4.01, 10.14], [14.14, 9.61, 1.26]], "Se": [[6.81, 9.56, 5.28], [7.18, 6.27, 12.01], [9.68, 7.39, 5.92], [10.46, 7.58, 0.02], [5.98, 11.98, 2.77], [5.73, 12.98, 6.45], [12.28, 7.81, 3.39], [4.78, 1.92, 8.82], [1.46, 1.97, 0.49], [6.26, 12.78, 9.75], [2.16, 4.62, 5.61], [5.01, 1.6, 1.64], [11.16, 11.93, 10.01], [8.59, 1.46, 10.6], [11.22, 4.31, 4.69], [10.82, 0.87, 5.03], [4.17, 5.36, 9.7], [1.19, 8.47, 5.14], [1.67, 5.85, 1.78], [10.38, 11.3, 3.88], [10.89, 8.26, 10.13], [4.42, 1.78, 5.16], [4.73, 2.98, 12.6], [6.13, 13.47, 13.25], [3.93, 11.5, 11.44], [3.73, 9.24, 2.33], [9.4, 12.84, 7.31], [12.18, 4.59, 1.03]], "Te": [[11.13, 11.67, 13.75], [3.59, 7.96, 12.85], [12.68, 10.07, 7.06], [13.95, 7.18, 12.4], [5.29, 5.35, 3.77], [8.93, 0.37, 1.74], [7.85, 3.52, 6.84], [0.93, 12.73, 9.4], [7.59, 10.06, 12.08], [11.61, 2.24, 8.76], [2.87, 11.8, 4.96], [7.66, 7.58, 8.74], [6.84, 7.9, 1.56], [10.47, 4.65, 12.1], [0.4, 1.25, 5.79], [13.32, 13.54, 2.1], [2.87, 12.58, 0.67], [8.27, 4.15, 0.81], [1.09, 6.75, 8.39], [0.38, 3.5, 11.45], [12.2, 1.24, 13.52], [4.18, 9.77, 8.35]]}}, "density": {"method": "The volume that VASP's r²SCAN+rVV10 gave after the learned potential's quench.", "known_error": "It was about 4% under the measured density in 32 chalcogenide glasses and films.", "g_per_cm3": 5.37}, "thermal_conductivity": {"method": "Calculated by the harmonic theory of Allen and Feldman, in r²SCAN+rVV10 without spin, by our plane-wave PAW DFT code. That relaxed the cell's atoms again at its volume, to 0.003 eV/Å, and found its force constants by perturbation theory, at 300 eV and Γ. They were interpolated to 4×4×4 wavevectors. The long-ranged forces of the Born charges are left out in this cell, where the filled and empty levels at that k-point, which may be a defect's, lie within 0.5 eV, and the levels there are smeared by 0.05 eV. A mode's diffusivity sums its couplings to the others by the heat flux, and we gave that sum's delta function a Gaussian's standard deviation of 0.36 meV, which is four spacings of the lower half of the modes. The modes have Bose–Einstein statistics, and the structure is frozen at every temperature. Anharmonicity, the long free paths of sound waves, any electrons' heat and a film's interfaces are left out.", "known_error": "It usually reads low, and it failed its check on changes. For about 35 chalcogenide glasses and films at room temperature, it gave a median of about 0.75 of the measured value, and 0.6 to 1.15 for eight in ten. Most bulk selenides read about 0.7, as did Ge₂Sb₂Te₅, the best-measured film, while one laboratory's films and two Te-rich glasses mostly read high. It followed the changes among bulk Ge–Ga–Se glasses, but among like tellurides it did worse than assuming none. Other temperatures are unchecked, and many such glasses soften or crystallise below 600 K.", "at_300_k_w_per_m_k": 0.165, "along_x_y_and_z_at_300_k_w_per_m_k": [0.142, 0.158, 0.196], "by_temperature_w_per_m_k": {"100 K": 0.152, "150 K": 0.16, "200 K": 0.163, "250 K": 0.165, "300 K": 0.165, "400 K": 0.166, "500 K": 0.167, "600 K": 0.167}}, "notes_on_the_results": {"remarks": ["1 of the 6 melts showed Bragg peaks at first, and ended amorphous only when cooled again, faster."]}, "run_times": ["r²SCAN+rVV10 relaxation, perturbation theory and Allen–Feldman sums in our DFT code (96 atoms): 858 s on 16 vCPUs (AMD EPYC)."]}